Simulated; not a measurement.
{"formula": "C6H10N2O2", "space_group": "P-1", "property": "band gap", "method": {"name": "HSE06, without phonons or spin–orbit coupling, but for the values that name the coupling", "program": "dft", "known_error": "In our tests on crystals of molecules or rare-gas atoms, HSE06's gap was 2 to 4.6 eV narrower than our G₀W₀'s and 3.8 narrower than one measured band gap, though 0.3 above one edge of absorption."}, "notes": ["HSE06's band edges were sought on its k-mesh, at points where the ground state's bands lie at or near their edges, and where its own levels pointed to a narrower gap. So a place that symmetry doesn't fix is usually taken from those bands, and is only rough.", "Coordinates of k are in the reciprocal axes of the conventional cell."], "caution": "The crystal's structure or ground state is in some doubt; see the notes after the results.", "values": {"band_gap_eV": 5.94, "gap_type": "indirect", "valence_top_at": "near k = (0.49, 0.27, 0.27)", "conduction_bottom_at": "near k = (−0.17, 0.48, 0.08)", "least_direct_gap_eV": 5.99, "least_direct_gap_at": "zone-boundary point k = (0.5, −0.5, 0)", "band_gap_with_spin_orbit_eV": 5.94}, "structure": {"cell": {"a": 6.287, "b": 6.438, "c": 8.113, "alpha": 80.55, "beta": 78.62, "gamma": 89.25}, "sites": [["C", "2i", 0.0195, 0.2358, 0.2026], ["C", "2i", 0.0594, 0.1246, 0.6633], ["C", "2i", 0.1572, 0.9361, 0.7554], ["C", "2i", 0.2298, 0.1158, 0.2158], ["C", "2i", 0.3031, 0.751, 0.3577], ["C", "2i", 0.3929, 0.6557, 0.1983], ["H", "2i", 0.0073, 0.6573, 0.7043], ["H", "2i", 0.0275, 0.329, 0.0769], ["H", "2i", 0.2148, 0.6234, 0.4509], ["H", "2i", 0.1969, 0.9806, 0.8707], ["H", "2i", 0.3201, 0.0871, 0.0916], ["H", "2i", 0.3092, 0.8935, 0.6787], ["H", "2i", 0.3379, 0.1972, 0.2753], ["H", "2i", 0.3228, 0.4098, 0.7201], ["H", "2i", 0.3551, 0.5137, 0.9043], ["H", "2i", 0.4352, 0.8074, 0.4096], ["O", "2i", 0.1554, 0.2903, 0.5894], ["O", "2i", 0.2848, 0.6593, 0.0862], ["N", "2i", 0.1542, 0.9156, 0.3231], ["N", "2i", 0.4152, 0.436, 0.8049]], "relaxed_in": "r²SCAN+rVV10", "starting_structure": "a measured one from the Crystallography Open Database"}, "ground_state": {"method": "r²SCAN+rVV10", "program": "dft", "energy_above_hull_meV_per_atom": 115, "band_gap_eV": 4.79, "magnetic_order": "none"}, "notes_on_the_results": {"notes": ["Spin–orbit coupling doesn't change the gap in r²SCAN on this structure, and so is taken not to change HSE06's.", "The remaining notes are on the crystal's structure and ground state.", "Its volume ends 5% smaller than in the measured structure from which it began. The calculation leaves out thermal and zero-point expansion.", "Learned potentials relaxed some other structures of this formula and put them higher, and DFT didn't calculate them, so one may still be lower."]}, "run_times": {"this_property": ["HSE06 single point with band energies (40 atoms, 18 k-points, bands at 9 k-points): 14 s on 16 vCPUs (AMD EPYC).", "r²SCAN single point, 2 runs (40 atoms): 6 s (32 k-points) and 11 s (120 k-points) on 16 vCPUs (AMD EPYC).", "r²SCAN single point with band energies, 3 runs (40 atoms, 32 k-points): from 9 s (bands at 52 k-points) to 14 s (bands at 146 k-points) on 16 vCPUs (AMD EPYC), summing to 32 s.", "r²SCAN+SOC single point with band energies (40 atoms, 32 k-points, with a search for the band edges over many further k-points): 16 s on 16 vCPUs (AMD EPYC).", "Together these used 21 vCPU-minutes.", "Of these, the runs added for a study of the band edges with spin–orbit coupling (methods run: r²SCAN, r²SCAN+SOC) used 17 vCPU-minutes.", "A calculation may also rest on runs that weren't added for it."]}}